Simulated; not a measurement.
{"formula": "CdZnSe2", "space_group": "P-4m2", "property": "barrier to an atom's migration", "of": {"atom": "Se", "mechanism": "interstitial", "path": "the easiest"}, "method": {"name": "r²SCAN+rVV10 in a supercell, on paths from nudged elastic bands in the learned potential PET-MAD", "program": "The DFT code, with UPET 0.3.1 and ASE 3.30 for the paths", "known_error": "For insulators' own interstitials we have compared only four barriers with measurements, and plain r²SCAN was 0.2 to 0.4 eV too low for F in three fluorites, and 0.06 for Ag in AgBr."}, "notes": ["The barrier is the least energy, above the lowest form of one isolated interstitial, at which the hops that were found join into an endless path. The energy to make the interstitial, its binding to other defects, and zero-point motion are left out.", "The supercell has 64 atoms and repeats every 11.9 Å, with the crystal's lattice held. The supercell is neutral, but its interstitial may pass charge to the crystal's bands, and a real one may be charged.", "The potential's own figures, the hops' lengths, the neighbours at the saddle and the size corrections come from structures that the learned potential PET-MAD relaxed and DFT didn't. The potential was trained on r²SCAN.", "Each energy has its own size correction, for the strain between the defect and its periodic copies, which the potential finds in a cell of 256 atoms.", "For such a defect a potential can be much farther from DFT than for a simple ion in a salt.", "The search follows a limited number of forms and hops, and can miss a lower path.", "Fixed settings of the search for hops, unless a run says otherwise: BFGS relaxes the defect's forms to 0.015 eV/Å or for 150 steps, whichever comes first. Each hop is first relaxed halfway along, in up to 5 of the roomiest ways past the atoms in between. Only hops that may bear on a barrier, and a few more, get a band, by one of those ways. Another way gets one only if its middle lies below that band's top, so a lower way can be missed. A band starts with 5 to 9 images between its ends, and has springs of 1 eV/Å² and the improved tangent. FIRE moves it to 0.3 eV/Å or for 25 steps, and then, with its top image climbing and looser limits for the others, to 0.04 eV/Å or for 80 steps. A band that passes a resting place is split there. A top image that hasn't settled is then moved on its own, by BFGS. A hop is given up if its ends relax to other places, if over 0.12 eV/Å is left on its top image, or if an atom jumps over 2.2 Å between images. In a larger cell BFGS relaxes each form and saddle to 0.01 eV/Å or for 110 steps, with a saddle kept from moving along its band. Any band still running 120 minutes into the search is stopped, and so is any relaxation at 180 minutes.", "Fixed settings of DFT's correction of a hop: it takes up to 10 quasi-Newton steps, which start from the potential's force constants and move no atom over 0.2 Å. They end once the next is predicted to change the energy by under 0.02 eV, or 0.06 after the last that is allowed, and that change is added. A saddle whose first forces reach 0.15 eV/Å (rms) is also tested by a step off it, if any step is left.", "The remaining notes are on the crystal's structure and ground state.", "The gap in r²SCAN+rVV10 is typically 20 to 30% too narrow, by our tests."], "caution": "Some of these results are doubtful; see the notes after them.", "structure": {"cell": {"a": 4.125, "c": 5.939}, "sites": [["Cd", "1a", 0, 0, 0], ["Zn", "1c", 0.5, 0.5, 0.5], ["Se", "2g", 0, 0.5, 0.2739]], "relaxed_in": "r²SCAN+rVV10", "starting_structure": "a calculated one from the Materials Project"}, "values": {"barrier_eV": 0.4, "path_crosses_the_crystal": "along a, or along a like direction in a separate row", "hops_calculated_in_DFT": [{"between": "form A and form A", "atoms_move_by_Å": [1.7, 1.32, 1.3], "saddle_above_the_lowest_form_eV": 0.4}], "neighbours_of_the_atom_that_moves_farthest": {"at_the_limiting_saddle": "1 Zn at 2.29 Å and 4 Cd at 3.26 Å", "nearest_other_atom_there": "Se at 2.62 Å", "nearest_Zn_there_had_they_not_moved": "1.73 Å"}, "size_correction_in_the_barrier_eV": 0.0, "by_the_learned_potential_alone": {"barrier_eV": 0.4, "energies_along_the_limiting_hop_without_size_correction_eV": [0.0, 0.14, 0.33, 0.4, 0.3, 0.1, 0.0], "limiting_hop_bows_by_Å": 0.1}}, "ground_state": {"method": "r²SCAN+rVV10", "program": "dft", "energy_above_hull_meV_per_atom": 14, "magnetic_order": "none"}, "notes_on_the_results": {"notes": ["As the potential relaxes it, without DFT, the interstitial can rest in several forms. Form A is a pair of Se atoms 2.43 Å apart, in place of one on a site of Se. Form B, which is 0.41 eV higher, is a pair of Se atoms 2.42 Å apart, in place of one on a site of Se. Form C, which is 0.48 eV higher, is at (0.23, 0.23, 0.50), with 1 Zn at 2.28 Å and 2 Cd at 3.29 to 3.33 Å.", "For the interstitial and the saddle, DFT's energy is that of a structure which the potential relaxed and DFT didn't, since DFT's forces on it were already small.", "The interstitial and the saddle were both started with a spin, and ended with none.", "On the potential's interstitial and saddle, r²SCAN+rVV10 found forces of 0.05 eV/Å (rms), for which the change from relaxing, under 0.02 eV, was only estimated.", "Of 40 candidate hops, the potential has a finished band for 11. With no correction for the cell's size, it has the limiting hop's top at 0.40 eV. The lowest hops that this calculation left to the potential are one from form A to form B, of 1.71 Å, with its top at 0.56 eV; one from form B to form C, of 1.26 Å, at 0.57 eV; one from form B to form B, of 1.69 Å along a, at 0.66 eV. Those with no finished band include one from form C to form C, of 2.24 Å along a, whose roughly relaxed middle lies at 0.67 eV.", "By the potential alone, on structures that it relaxed and with its size corrections, joining hops into one network in the ab plane takes 0.13 eV more than its own easiest path.", "Joining hops into one network in all three directions takes 0.82 eV without a size correction, by a calculation that rests partly on structures which only the potential PET-OMat relaxed.", "In the supercell the potential has 0.40 eV for the saddle that limits its own easiest path, and on the same structures, with no atom moved, a second potential, PET-OMat, has 0.32 eV.", "The remaining notes are on the crystal's structure and ground state.", "Another structure of this formula, one built by analogy in space group I-42d, lies 10 meV per atom below the crystal."]}, "run_times": {"this_property": ["The learned potential PET-MAD, relaxations and nudged elastic bands for an interstitial's hops, then single points of the smaller cell in PET-OMat (65 atoms, at least 11 paths, minima and saddles relaxed again with 257 atoms): 23 min on 16 vCPUs (AMD EPYC).", "The learned potential PET-MAD, finite-difference Hessian to precondition DFT's steps, 2 runs (65 atoms): 50 s each on 4 vCPUs (AMD EPYC).", "r²SCAN+rVV10 single point, 2 runs (65 atoms, 1 k-point, spin-polarised): 30 to 32 s each on 16 vCPUs (AMD EPYC).", "Together these used 6.6 vCPU-hours."]}}